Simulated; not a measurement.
{"formula": "Ag2MnGaSe4", "space_group": "I-4", "property": "band gap", "method": {"name": "HSE06, without phonons or spin–orbit coupling", "program": "dft", "known_error": "In our tests HSE06 and r²SCAN disagreed on which magnets are half-metals, as on Co₂MnSi and Co₂FeSi, and we have no test of one spin's gap against measurement."}, "notes": ["HSE06 exaggerates a metal's splitting of the spins, and can make a half-metal of one that really has no such gap, or no moments.", "The calculation keeps the crystal's symmetry, so it could miss a gap that needs orbitals or charges to order, or atoms to pair.", "The remaining notes are on the crystal's structure and ground state.", "Without a U, r²SCAN+rVV10 can turn an insulating sulfide or selenide with moments into a metal, as r²SCAN did GaV₄S₈ in our tests, though most such metals had no gap in HSE06 either.", "r²SCAN+rVV10 can give a metal moments that are too large, or that the real one lacks, and can choose the wrong order."], "caution": "The crystal's structure or ground state is in some doubt; see the notes after the results.", "values": {"band_gap_eV": 0.0, "gap_of_one_spin_eV": 2.65}, "structure": {"cell": {"a": 5.905, "c": 11.278}, "sites": [["Ag", "2a", 0, 0, 0], ["Ag", "2c", 0, 0.5, 0.25], ["Mn", "2b", 0, 0, 0.5], ["Ga", "2d", 0, 0.5, 0.75], ["Se", "8g", 0.2247, 0.2548, 0.6268]], "relaxed_in": "r²SCAN+rVV10", "starting_structure": "a calculated one from the Alexandria database"}, "ground_state": {"method": "r²SCAN+rVV10", "program": "dft", "energy_above_hull_meV_per_atom": 54, "band_gap_eV": 0.0, "magnetic_order": "ferromagnetic"}, "notes_on_the_results": {"notes": ["It is a half-metal in HSE06: the minority spin has a gap of 2.65 eV, with the Fermi level about 0.5 eV above the gap's lower edge.", "In r²SCAN+rVV10 it is a half-metal too.", "The remaining notes are on the crystal's structure and ground state.", "The Mn ions lie on a symmetry axis and, by a rough count from the net moment, may have their d level partly filled. Uniform strains that split it led to no clearly lower state, but no run started from a Jahn–Teller distortion that alternates from ion to ion. So r²SCAN+rVV10 could have missed a gap that needs such a distortion, or an order of the orbitals or charges."]}, "run_times": {"this_property": ["HSE06 single point with band energies, 2 runs (8 atoms, 75 k-points, bands at 10 k-points, spin-polarised): 5.2 to 8.6 min each on 16 vCPUs (AMD EPYC).", "PBEsol+U single point, 2 runs (8 atoms, 16 k-points, spin-polarised): 8 to 9 s each on 4 vCPUs (AMD EPYC).", "PBEsol+U search for the lowest filling of the orbitals (8 atoms, 16 k-points, spin-polarised, light settings): 6 s on 4 vCPUs (AMD EPYC).", "Together these used 3.7 vCPU-hours."]}}